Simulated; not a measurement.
{"formula": "SrRhTeO6", "space_group": "P312", "property": "refractive index and optical absorption", "method": {"name": "r²SCAN by independent particles, moved to HSE06's gap, without excitons, local fields, phonons or spin–orbit coupling", "program": "dft", "known_error": "We have no test on magnets, and in our tests on 54 other crystals with direct gaps over 1.2 eV, it missed the refractive index measured below the gap by 3% on average."}, "notes": ["Spin–orbit coupling, which is left out, may change the gap and this spectrum.", "The onsets share the error of HSE06's gap. In our one test on a magnet of a 4d or 5d metal HSE06's gap was about 2 eV wider than the measured one, and in 44 magnetic insulators of 3d metals it missed by 0.7 eV on average.", "The remaining notes are on the crystal's structure and ground state.", "The ground state's two gaps alone don't show whether spin–orbit coupling has inverted the bands.", "The magnetic orders were compared without spin–orbit coupling, which is strong on Rh, and can change which is lowest.", "r²SCAN can choose the wrong magnetic order, or give one to a crystal that really has none."], "caution": "Some of these results are doubtful; see the notes after them.", "structure": {"cell": {"a": 5.209, "c": 5.4}, "sites": [["Sr", "1a", 0, 0, 0], ["Rh", "1d", "1/3", "2/3", 0.5], ["Te", "1f", "2/3", "1/3", 0.5], ["O", "6l", 0.3778, 0.0073, 0.7012]], "relaxed_in": "r²SCAN", "starting_structure": "a calculated one, made by putting other elements into a structure from the Materials Project or the Crystallography Open Database and relaxing it with the learned potential PET-OMat"}, "values": {"refractive_index_at_long_wavelengths": 2.14, "electronic_permittivity": 4.56, "refractive_index_at_589_nm": 2.47, "refractive_index_at_589_nm_by_polarisation": {"across c": 2.67, "along c": 2.04}, "birefringence_at_long_wavelengths": 0.296, "birefringence_at_589_nm": 1.353, "abbe_number": null, "onset_of_direct_absorption_at_1_per_μm_eV": 1.82, "onset_above_band_gap_eV": 0.02, "onset_of_direct_absorption_at_10_per_μm_eV": 2.03, "direct_absorption_at_589_nm_per_μm": 16, "efficiency_of_an_ideal_solar_cell_0.5_μm_thick_by_direct_absorption_percent": 21.4}, "ground_state": {"method": "r²SCAN", "program": "dft", "energy_above_hull_meV_per_atom": 9, "magnetic_order": "ferromagnetic", "kind_of_order_is_decided_in_this_method": false}, "notes_on_the_results": {"notes": ["Every transition is moved up by 1.45 eV, which makes the least direct gap 1.81 eV, as in HSE06. That is also its band gap, to within 0.02 eV.", "The transition across r²SCAN's least direct gap, at M, is weak: its Kane energy 2|p|²/m is 0.02 eV, as a mean over polarisations (0.02 across c and 0.00 along c). No transition at that point up to 3.0 eV higher has a mean Kane energy of 1 eV.", "Some polarisation reaches 1 per μm at 1.81 eV, and at 1.96 eV all of them do, a spread of 0.16 eV. By axis, it is first reached at 1.81 eV across c and 1.96 eV along c.", "Up to 9 eV, the mean ε₂, smoothed, has peaks of 3.0 at 2.1 eV, 1.7 at 3.9 eV, 1.7 at 4.8 eV and 5.6 at 6.7 eV.", "Light of 589 nm lies above the direct gap, so the index there is the real part of a complex one, which we haven't tested and which can change fast with the wavelength. The mean index doesn't rise from 656 nm to 486, where it is 2.55 and 1.69, so it has no Abbe number.", "Sunlight (AM1.5G) offers 19.8 mA/cm² above the band gap of 1.80 eV, of which a film 500 nm thick on a mirror, with no reflection at its front, absorbs 15.6. With only the radiative loss of a perfect absorber with that gap, a film's efficiency would be 21.4%. That is as uncertain as the absorption near the edge.", "The shift exceeds the gap that it corrects, so the strength of the absorption near the edge is uncertain. Where that absorption is strong, the index is uncertain too, even at long wavelengths. In a magnet one shift for all transitions is crude, and those within an ion's own shell, which colour many such crystals, are missing. Its magnetic order, with its orbitals, has less symmetry than the given structure, and so adds to any difference between polarisations. Domains, or warmth, would average that part out. If p, d or f levels of Te form a band edge, spin–orbit coupling mixes them, which can brighten a weak or forbidden transition, though not one that parity forbids, and can shrink the spread between polarisations.", "The order of its spins splits polarisations that the given structure makes alike, so the spread of the onsets is unsure, and the birefringence may owe something to that order.", "HSE06 can hold up moments and open a false gap in a compound of a 4d or 5d metal that is really a metal, as many ruthenates and molybdates are.", "The remaining notes are on the crystal's structure and ground state.", "The magnetic order is undecided, since the lowest states are too close to rank with confidence.", "A distortion to a lower symmetry strains the crystal by up to 1.4% and shifts atoms by up to 0.05 Å, which is averaged out in the structure that is given.", "Without a U, the gap in r²SCAN of a compound with moments on an open d shell can be several times too narrow."]}, "run_times": {"this_property": ["HSE06 single point with band energies (9 atoms, 63 k-points, bands at 8 k-points, spin-polarised): 42 s on 16 vCPUs (AMD EPYC).", "r²SCAN single point with independent-particle optics, 2 runs (9 atoms, 300 k-points, spin-polarised): 30 s (1 k-point for the optics, 22 empty bands) and 2.0 min (38 empty bands) on 16 vCPUs (AMD EPYC).", "Together these used 51 vCPU-minutes."]}}